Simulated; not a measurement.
{"formula": "Li2GeO3", "space_group": "Cmc2_1", "property": "the optical frequencies, with the atoms that move in each", "method": {"name": "lattice dynamics at Γ, starting from the crystal as relaxed in r²SCAN+rVV10", "program": "our DFT code", "run_in": "r²SCAN+rVV10", "as_run": ["Our DFT code calculated the vibrations at Γ from displacements in r²SCAN+rVV10, for the relaxed crystal."], "in_general": "The harmonic frequencies at the zone centre of the primitive cell are calculated in the ground state's own method and magnetic order, for a metal or an insulator. They leave out the longitudinal shift, anharmonicity and the rest of the zone, so they can't show that a crystal is stable. Against 15 or more crystals' measurements, r²SCAN's and HSE06's highest frequency was typically 2 or 3% off, more if soft. Our DFT code gives the force constants, or VASP the forces on displaced atoms, from which our own scripts take them. The scripts impose the crystal's symmetry and the acoustic sum rule, and find the modes."}, "notes": ["Our DFT code calculated the vibrations at Γ from displacements in r²SCAN+rVV10, for the relaxed crystal."], "values": {"lowest_optical_vibration_at_Γ_in_cm⁻¹": 155, "highest_vibration_at_Γ_without_the_longitudinal_shift_in_cm⁻¹": 813}, "structure": {"cell": {"a": 9.548, "b": 5.423, "c": 4.832}, "sites": [["Li", "8b", 0.1753, 0.1588, 0], ["Ge", "4a", 0, 0.3202, 0.4925], ["O", "4a", 0, 0.3641, 0.8649], ["O", "8b", 0.1537, 0.1806, 0.3976]], "relaxed_in": "r²SCAN+rVV10", "starting_structure": "a measured one from the Crystallography Open Database"}, "notes_on_the_results": {"notes": ["Optical vibrations at Γ in cm⁻¹, each with the element that has the largest share of its kinetic energy: 155 (62% Ge), 173 (53% Ge), 250 (90% O), 255 (72% Ge), 259 (88% O), 268 (40% O), 286 (55% O), 295 (64% O), 305 (77% O), 325 (60% O), 355 (71% Li), 377 (74% Li), 380 (67% Li), 383 (52% Li), 396 (62% O), 400 (66% O), 406 (68% O), 448 (76% Li), 465 (77% Li), 472 (83% Li), 499 (78% O), 503 (82% Li), 514 (91% Li), 516 (91% Li), 516 (74% Li), 518 (78% Li), 566 (80% O), 681 (93% O), 723 (89% O), 798 (97% O), 813 (91% O), 813 (79% O), 813 (79% O). In a polar crystal these are the transverse frequencies.", "Each element's frequency in cm⁻¹, if one of its atoms moved in every primitive cell, all in step, with the other atoms held, as a root mean square over sites and directions: Li 433, Ge 363 and O 517. The root mean square of all the frequencies at Γ, with the three acoustic ones as zero, is 467 cm⁻¹."]}, "run_times": {"this_calculation": ["Our DFT code, r²SCAN+rVV10 finite-difference Γ-point phonons with their ground state (12 atoms, 96 k-points): 26 min on 16 vCPUs (Intel Xeon)."]}}